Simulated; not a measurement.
{"formula": "AgInGa2", "space_group": "C2/m", "property": "optical response and colour of a metal", "method": {"name": "r²SCAN", "program": "dft", "known_error": "In our tests on 21 metals, its reflectance near 633 nm missed the measured one by 4 percentage points in the median, but by 19 to 28 in copper, TiN and AuAl₂, and in an earlier test by 38 in VN."}, "notes": ["The spectrum is that of independent particles, without local fields or spin–orbit coupling. The free electrons' damping isn't calculated, but taken as 0.1 eV. The transitions between bands are smeared by 0.1 eV, and their lifetimes, which would smooth peaks and dips, are left out.", "A reflectance is a flat surface's at normal incidence, and the colour is that of its mirror reflection in daylight. They and ε are means over polarisations. The film is free-standing and has that mean ε, and the sunlight is AM1.5G. The sphere is far smaller than the wavelength, and a value for a range is a mean over photon energy.", "r²SCAN puts the filled d bands of Ag too high, so any transitions from them begin too low, in a true metal by some tenths of an eV.", "The lowest plasmon is taken as the first energy at which ε₁ rises through zero with an ε₂ under 2, or under 5 if that zero is sharp. The strongest peak of energy loss can lie far higher. Over 8 eV ε₁ often grazes zero, so the plasmon can be many eV wide, and another zero could have counted. Its energy hasn't been tested against measurement."], "structure": {"cell": {"a": 8.555, "b": 3.127, "c": 6.09, "beta": 95.81}, "sites": [["Ag", "2a", 0, 0, 0], ["In", "2c", 0, 0, 0.5], ["Ga", "4i", 0.2739, 0, 0.7948]], "relaxed_in": "r²SCAN", "starting_structure": "a calculated one from the Alexandria database"}, "values": {"unscreened_plasma_energy_of_free_electrons_eV": 8.12, "least_unscreened_plasma_energy_over_polarisations_eV": 7.34, "polarisation_of_plasmon_and_onset": "in the direction in which the crystal conducts best", "lowest_plasmon_eV": 11.99, "interband_onset_eV": null, "reflectance_percent": {"450 nm": 81, "550 nm": 80, "633 nm": 78, "650 nm": 78}, "permittivity_at_633_nm": {"ε1": -26, "ε2": 28}, "interband_ε2": {"0.5 eV": 75, "0.75 eV": 63, "1 eV": 49, "1.25 eV": 44, "1.5 eV": 35, "2 eV": 27, "3 eV": 8.5, "5 eV": 2.4}, "plasmonic_quality_−ε1/ε2_at_633_nm": 0.9, "colour_CIELAB": {"L*": 92, "a*": -1, "b*": -1, "C*": 2}, "sunlight_absorbed_by_an_opaque_piece_percent": 19, "daylight_through_a_10_nm_film_percent": 12, "width_of_hyperbolic_range_eV": 0.0, "absorption_of_a_small_sphere_in_water_um2_per_um3": {"400 to 700 nm": 6.8, "700 to 1350 nm": 2.2}, "mean_interband_ε2_from_800_to_2500_nm": 52}, "ground_state": {"method": "r²SCAN", "program": "dft", "energy_above_hull_meV_per_atom": 111, "magnetic_order": "none"}, "notes_on_the_results": {"notes": ["The free electrons' plasma energy is 8.12 eV (9.2 along c, 7.7 perpendicular to the bc plane and 7.3 along b). The plasmon is given for light polarised in the direction in which the crystal conducts best. With the transitions between bands, the lowest plasmon lies at 11.99 eV, where that polarisation's ε₁ rises through zero and ε₂, with the free electrons' part, is 0.53.", "For light polarised in the direction in which the crystal conducts best, the ε₂ of the transitions between bands is already over 1 at 0.3 eV, the lowest energy that is looked at, so no onset is given. A clear window, in which it stays under 1 just above the plasmon, is looked for only where the plasmon lies under 5 eV.", "At 633 nm, by axis, ε is −32 + 20i perpendicular to the ab plane, −29 + 30i along b and −16 + 35i along a. Depending on the polarisation, the reflectance runs from 71 to 84%, a contrast of 13 points.", "The absorption of a small sphere of it in water has no strong, clear peak between 0.5 and 5 eV, but rises to 144 μm² per μm³ by 5 eV. The sphere's plasmon needs ε₁ near −3.5 and a small ε₂."]}, "run_times": {"this_property": ["r²SCAN single point with independent-particle optics (4 atoms, 750 k-points, 54 bands, k·p interpolation between the k-points): 71 s on 4 vCPUs (Intel Xeon)."]}}